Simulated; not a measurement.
{"formula": "TaFeRhAl", "space_group": "F-43m", "property": "magnetocrystalline anisotropy and orbital moments", "method": {"name": "r²SCAN with spin–orbit coupling, in the projected form, by second variation, summed by tetrahedra", "program": "dft", "known_error": "On 20 ferromagnetic metals in our tests, given their measured structures and orders, it had the measured easy direction for 16 and the anisotropy constant within a factor of two for 10, but another order can reverse its sign. r²SCAN has no unique form for spins that can tilt. On 60 random magnets with small cells, in the DFT code but with smearing, older PAW data and coarser k-meshes, the spin–orbit part in its multicollinear form, which we trust less, differed from the projected form's by a median of 21%, and had the other sign for 6. In the projected form, second variation came within 10% of self-consistent runs for 56 of the 58 of those that had both."}, "notes": ["With so heavy an element, second variation can be a third off a self-consistent result.", "The anisotropy is for 0 K, and includes the dipolar energy. We haven't tested the orbital moments against measurements.", "The remaining notes are on the crystal's structure and ground state.", "r²SCAN puts the magnetic metals Cr, Fe and Co too low in energy beside many of their compounds, so one that has been made can seem unstable, most of all where that element is among its competing phases.", "r²SCAN can give a metal moments that are too large, or that the real one lacks, and can choose the wrong order."], "caution": "The crystal's structure or ground state is in some doubt; see the notes after the results.", "values": {"anisotropy_constant_MJ_per_m3": -1.14, "anisotropy_energy_meV_per_magnetic_atom": -0.4, "easy_plane_at_right_angles_to": "c", "direction_is_clear_of_the_k_point_error": true, "orbital_moments_μB": {"spins along c": {"Fe": 0.043, "Rh": 0.02}, "spins along a": {"Fe": 0.037, "Rh": 0.006}}}, "structure": {"cell": {"a": 6.084}, "sites": [["Ta", "4a", 0, 0, 0], ["Fe", "4c", 0.25, 0.25, 0.25], ["Rh", "4d", 0.75, 0.75, 0.75], ["Al", "4b", 0.5, 0.5, 0.5]], "relaxed_in": "r²SCAN", "starting_structure": "a calculated one from the Open Quantum Materials Database"}, "ground_state": {"method": "r²SCAN", "program": "dft", "energy_above_hull_meV_per_atom": 71, "magnetic_order": "antiferromagnetic"}, "notes_on_the_results": {"notes": ["In the calculated order, spins are opposed in 2/3 of the Fe–Fe pairs at 4.30 Å and in none at 6.08 Å. The real crystal's pattern can be another.", "Spin–orbit coupling is added to the collinear state by second variation. In r²SCAN the spin moments within atomic spheres are Fe ±1.82, Rh ±0.15 μB.", "The spins lie in the plane at right angles to c. Along c they cost 0.40 meV per magnetic atom more, so K = −1.14 MJ/m³, to within about 0.08 from the k-points and how they are summed. The order has less symmetry than the crystal, and this is for the domain whose spins are reversed by the shortest step along [011] and kept by that along [110].", "In meV per magnetic atom, the energy along a less that along c is made of −0.335 from spin–orbit coupling in second variation with smearing, −0.054 from removing the smearing and −0.011 from the dipolar fields between the atoms (without a sample's shape). Half the change in each element's spin–orbit energy is Ta +0.060, Fe −0.188, Rh −0.106, Al +0.003. That splits what two elements cause together equally between them, and would add up to the first part if second order were exact.", "Orbital moments are means over a site's atoms, projected on orthogonalised (Löwdin) atomic orbitals, in second variation, and positive where parallel to the atom's spin.", "The dipolar part is summed over the spin density of the run without spin–orbit coupling. It leaves out each atom's field on itself, taking an atom to be all the points that lie nearest to it.", "In its projected form, r²SCAN sees the spin density only along the direction that is being tested, so a tilt of the spins away from that direction has no exchange field.", "The finest k-mesh has 11,664 points. The directions' energies are summed on it by tetrahedra, which have no smearing but converge more slowly with the k-mesh. The density, the spin and orbital moments and the elements' shares have a Gaussian smearing of 0.1 eV. The PAW data and the cutoff, of 561 eV, are the defaults of the DFT code.", "The remaining notes are on the crystal's structure and ground state.", "In its magnetic order, a distortion strains the crystal by up to 0.2%, which is averaged out in the structure that is given."]}, "run_times": {"this_property": ["r²SCAN single point (8 atoms, 432 k-points, spin-polarised): 30 s on 4 vCPUs (Intel Xeon).", "NumPy and SciPy, dipolar sum over the spin density: 4 s on 4 vCPUs (Intel Xeon).", "r²SCAN single point with force-theorem magnetic anisotropy, continued from the converged state, 2 runs (8 atoms, 432 k-points, spin-polarised): 4.7 min (3,456-point k-mesh for the non-self-consistent bands) and 11 min (11,664-point k-mesh for the non-self-consistent bands) on 4 vCPUs (Intel Xeon).", "Together these used 67 vCPU-minutes."]}}